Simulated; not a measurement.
{"series": "Ge in place of Al at the dislocations of AlAs", "what_changes": "the dislocation", "about": "These values are gathered from the members' own records, and the series may have further members that aren't given here. A pair of members is compared in the methods that have both. The methods disagree on it if two put it in opposite orders, each by more than any stated margin, and it's otherwise too close to tell if one is within that margin. Signs are counted likewise. A percentage is null where the mean size is within the margin. Agreement between methods doesn't show that they're right.", "quantities": [{"quantity": "the binding energy at the best place found, with the Fermi level at mid-gap unless a note says otherwise, in eV (positive for attraction)", "methods_and_checks": ["Plane-wave PAW DFT, on periodic arrays of dislocations 1 to 4 nm apart. r²SCAN relaxed the structures, and the other methods are single points. This kind of calculation missed its small check against measurements. In Si, r²SCAN binds neutral O 44% and neutral B 90% more strongly than measured, and neutral Au 53% more weakly, though measurements average over sites. A weaker check of sites, mostly against images of nitride alloys, passed with 9 of 10: in eight cases in GaN, AlN and diamond (four from one experiment) r²SCAN puts the solute on the observed side of the core, as its size alone would, and in GaN it picks the dislocation that gathers more Al, but not the one that gathers more Mg. Binding energies in other hosts, and the charge levels, are unchecked."], "members": [{"member": "90° Shockley partial (Al core; double period)", "note": "Its charge is +1 at the core and +1 in the perfect crystal. Its record lists doubts.", "r²SCAN": 1.39, "HSE06": 1.33, "dielectric-dependent r²SCAN hybrid": 1.42}, {"member": "90° Shockley partial (As core; double period)", "note": "Its charge is −1 at the core and +1 in the perfect crystal. Its record lists doubts."}, {"member": "30° Shockley partial (Al core)", "note": "Its charge is +1 at the core and +1 in the perfect crystal. Its record lists doubts.", "r²SCAN": 1.25, "HSE06": 1.2, "dielectric-dependent r²SCAN hybrid": 1.28}, {"member": "30° Shockley partial (As core)", "note": "Its charge is −1 at the core and +1 in the perfect crystal. Its record lists doubts.", "r²SCAN": 0.3, "HSE06": 0.01}, {"member": "perfect 60° dislocation (Al core)", "note": "Its charge is −1 at the core and +1 in the perfect crystal. Its record lists doubts.", "r²SCAN": 1.45, "HSE06": 1.2, "dielectric-dependent r²SCAN hybrid": 1.38}, {"member": "perfect 60° dislocation (As core)", "note": "Its charge is +1 at the core and +1 in the perfect crystal. Its record lists doubts.", "r²SCAN": 0.53, "HSE06": 0.53, "dielectric-dependent r²SCAN hybrid": 0.55}]}]}